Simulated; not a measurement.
{"formula": "AlP", "space_group": "F-43m", "property": "the gap in a hybrid made for molecules, with unscreened exchange at long range", "method": {"name": "a long-range corrected hybrid, starting from the crystal as relaxed in r²SCAN", "program": "dft", "settings": {"hybrid": "LC-wPBE"}, "run_in": "LC-ωPBE", "as_run": ["The DFT code calculated the crystal as relaxed in r²SCAN, with no atom moved, in LC-ωPBE, which has no exact exchange at short range and 100% at long range, on PBE."], "in_general": "CAM-B3LYP (Yanai et al., 2004) and LC-ωPBE (Vydrov and Scuseria, 2006) lack a crystal's screening. Spin–orbit coupling and zero-point motion are left out. Allowing for those, in our tests CAM-B3LYP's gaps were 1 to 3 eV too wide in semiconductors and main-group oxides, and LC-ωPBE's 4 to 5, reaching 5 and 7 with partly filled d shells. CAM-B3LYP was within about 1 eV in alkali halides and alkaline-earth fluorides. The DFT code gives the levels and the moments. Our own scripts find the band edges, taking levels between the k-mesh's points from a like hybrid of shorter range."}, "notes": ["The DFT code calculated the crystal as relaxed in r²SCAN, with no atom moved, in LC-ωPBE, which has no exact exchange at short range and 100% at long range, on PBE."], "structure": {"cell": {"a": 5.479}, "sites": [["Al", "4a", 0, 0, 0], ["P", "4c", 0.25, 0.25, 0.25]], "relaxed_in": "r²SCAN", "starting_structure": "a measured one from the Crystallography Open Database"}, "values": {"band_gap_by_LC-ωPBE_in_eV": 6.67}, "notes_on_the_results": {"notes": ["Band gap (LC-ωPBE): 6.67 eV, indirect, from Γ to X. The least direct gap is 9.01 eV, at Γ. r²SCAN's own gap is 1.93 eV, and its least direct gap is 3.90 eV."]}, "run_times": {"this_calculation": ["LC-ωPBE single point (2 atoms, 6×6×6 k-mesh): 8 s on 16 vCPUs (Intel Xeon).", "The DFT code, double-range-separated hybrid single point with band energies (2 atoms, 6×6×6 k-mesh, bands at 2 k-points): 4 s on 16 vCPUs (Intel Xeon).", "Together these used 3.2 vCPU-minutes."]}}